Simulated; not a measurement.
{"formula": "Ca4PtZn3", "space_group": "Pmm2", "property": "phonon-limited electrical resistivity", "method": {"name": "Harmonic phonons and their coupling to the electrons by linear response in r²SCAN, without spin–orbit coupling, and then the Boltzmann equation, whose result our own script scales to the converged plasma energy", "program": "dft", "known_error": "In our tests it gave 0.35 to 1.6 times the measured resistivities of 37 compounds, and typically 0.85 times."}, "notes": ["The mesh of phonons stands for a supercell 11 Å wide. The electrons' smearing of 0.4 eV, with which the phonons were calculated, can hide a weak charge-density wave. For the sums over the Fermi surface, the phonons and their coupling were interpolated onto a much denser mesh.", "The resistivity that is given without an axis is the inverse of the conductivity's mean over directions, the mean free path is a mean too, and the plasma energy a root mean square.", "Spin–orbit coupling is left out, which may matter with Pt.", "In our tests on 20 superconductors, λ in r²SCAN was typically 1.5 times the value inferred from experiment."], "caution": "Some of these results are doubtful; see the notes after them.", "structure": {"cell": {"a": 4.176, "b": 4.364, "c": 11.059}, "sites": [["Ca", "1a", 0, 0, 0], ["Ca", "1b", 0, 0.5, 0.3036], ["Ca", "1c", 0.5, 0, 0.5252], ["Ca", "1d", 0.5, 0.5, 0.7981], ["Pt", "1a", 0, 0, 0.7198], ["Zn", "1b", 0, 0.5, 0.5983], ["Zn", "1c", 0.5, 0, 0.2188], ["Zn", "1d", 0.5, 0.5, 0.0938]], "relaxed_in": "r²SCAN", "starting_structure": "a calculated one from the Alexandria database"}, "values": {"resistivity_300K_microohm_cm": 29, "resistivity_by_axis_300K_microohm_cm": {"a": 33, "b": 18, "c": 54}, "resistivity_rise_300K_percent_per_K": 0.35, "resistivity_77K_microohm_cm": 5.7, "resistivity_of_8nm_wire_along_best_of_three_axes_300K_microohm_cm": 26, "current_weighted_mean_free_path_300K_nm": 6.4, "drude_lifetime_300K_fs": 11, "electronic_thermal_conductivity_by_wiedemann_franz_300K_W_per_m_K": 25, "plasma_energy_eV": 4.0, "plasma_energy_by_axis_eV": {"a": 3.9, "b": 4.9, "c": 2.8}, "root_mean_square_fermi_speed_1e6_m_per_s": 0.47, "states_of_both_spins_at_fermi_level_per_eV_per_atom": 0.69, "electron_phonon_coupling_lambda": 0.4, "transport_electron_phonon_coupling": 0.41, "phonon_energy_below_which_half_of_the_transport_coupling_lies_meV": 12, "phonon_energy_below_which_half_of_the_resistivity_at_77K_lies_meV": 9.7}, "ground_state": {"method": "r²SCAN", "program": "dft", "energy_above_hull_meV_per_atom": 25, "magnetic_order": "none"}, "notes_on_the_results": {"notes": ["In μΩ cm, the resistivity is 1207 times the transport coupling, λ_tr, over the square of the plasma energy in eV, times 0.98 for how fully 300 K excites the phonons, and times 0.95 for the rest: the current favours the states that scatter least, and the bands change within kT of the Fermi level. The rise with temperature and the value at 77 K are by Ziman's formula, which at 77 K lay 10 to 80% above the full Boltzmann equation in our tests.", "The wire is a square one along b, the best of three directions at right angles, whose walls scatter every electron diffusely. Wires in other directions may differ: in our two tests on cubic metals, they gave up to 7% more in NiAl, and about twice as much in ReO₃.", "The mean free path isn't scaled to the converged plasma energy, and its convergence with the mesh for the Fermi surface wasn't checked. With an eighth of the points on the mesh for the Fermi surface, the resistivity comes out 2% higher, and changes by up to 3% along single directions, and the wire's differs by 2%. The full mesh's density of states is within 3% of the converged one. The phonons' own mesh wasn't refined. The phonons were calculated directly at none of the wavevectors that would double the primitive cell, so an instability there could be missed."]}, "run_times": {"this_property": ["r²SCAN single point, 2 runs (8 atoms): 8 s (50 k-points) and 50 s (432 k-points) on 4 vCPUs (Intel Xeon).", "r²SCAN relaxation (8 atoms, 196 k-points, 4 steps): 13 s on 16 vCPUs (Intel Xeon).", "r²SCAN DFPT electron–phonon coupling with its ground state, Boltzmann resistivity and Eliashberg equations (8 atoms, 243 k-points, 9-point q-mesh, 4,608-point fine k- and q-mesh): 24 min on 60 vCPUs (Intel Xeon).", "Together these used 24 vCPU-hours."]}}